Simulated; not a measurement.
{"formula": "ScZrFe2Si2C", "space_group": "Cm", "property": "altermagnetism and spin splitting", "method": {"name": "r²SCAN", "program": "dft", "known_error": "Its classing of a given order agreed with a second analysis for all 137 antiferromagnets in our tests, so it is as sure as the calculated order and structure."}, "notes": ["The remaining notes are on the crystal's structure and ground state.", "r²SCAN puts the magnetic metals Cr, Fe and Co too low in energy beside many of their compounds, so one that has been made can seem unstable, most of all where that element is among its competing phases."], "caution": "The crystal's structure or ground state is in some doubt; see the notes after the results.", "values": {"is_altermagnet": false, "largest_spin_moment_within_a_sphere_μB": 0.84}, "structure": {"cell": {"a": 10.129, "b": 3.729, "c": 6.425, "beta": 128.12}, "sites": [["Sc", "2a", 0, 0, 0], ["Zr", "2a", 0.1222, 0, 0.5823], ["Fe", "2a", 0.3555, 0, 0.1907], ["Fe", "2a", 0.7652, 0, 0.3881], ["Si", "2a", 0.4089, 0, 0.5967], ["Si", "2a", 0.7126, 0, 0.9837], ["C", "2a", 0.5609, 0, 0.2915]], "relaxed_in": "r²SCAN", "starting_structure": "a calculated one from the Open Quantum Materials Database"}, "ground_state": {"method": "r²SCAN", "program": "dft", "energy_above_hull_meV_per_atom": 87, "magnetic_order": "antiferromagnetic"}, "notes_on_the_results": {"notes": ["In the calculated order, spins are opposed in half of the Fe1–Fe2 pairs at 2.71 Å and in all at 3.51 Å. An element's sites are numbered as they come in the structure. The real crystal's pattern can be another.", "It isn't an altermagnet, since a translation takes one spin's atoms to the other's, which makes the two spins' bands the same at every k-point. None of the orders that were searched is one.", "The remaining notes are on the crystal's structure and ground state.", "DFT often gives a metal weak moments that the real one lacks, so this one's may not be real."]}}